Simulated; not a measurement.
{"formula": "C12H12CuN12", "space_group": "C2/c", "property": "band gap", "method": {"name": "HSE06, without phonons or spin–orbit coupling", "program": "dft", "known_error": "In our tests on 44 magnetic insulators of 3d metals, HSE06 missed the measured gap, mostly an edge of absorption, by 0.7 eV on average, and was usually too wide."}, "notes": ["Whether the gap is direct is judged in the zone of the magnetic cell, which is twice as large as the crystal's primitive cell and folds its bands.", "Excitations within a partly filled d shell can absorb light far below this gap.", "The remaining notes are on the crystal's structure and ground state.", "r²SCAN makes azides too stable beside N₂. So an azide can seem stable though the real one would release energy by giving off N₂.", "r²SCAN+rVV10 can choose the wrong magnetic order, or give one to a crystal that really has none."], "caution": "The crystal's structure or ground state is in some doubt; see the notes after the results.", "values": {"band_gap_eV": 2.71, "gap_type": "direct", "least_direct_gap_eV": 2.71, "sizes_of_the_largest_moments_within_atomic_spheres_μB": {"Cu": 0.64}}, "structure": {"cell": {"a": 23.596, "b": 3.89, "c": 15.502, "beta": 94.4}, "sites": [["Cu", "4e", 0, 0.5036, 0.25], ["C", "8f", 0.0893, -0.1532, 0.6543], ["C", "8f", 0.1245, 0.3586, 0.2737], ["C", "8f", 0.1786, 0.1329, 0.6103], ["C", "8f", 0.1982, 0.1183, 0.966], ["C", "8f", 0.2148, 0.0735, 0.0535], ["C", "8f", 0.2333, 0.2935, 0.9129], ["N", "8f", 0.0248, 0.3194, 0.8633], ["N", "8f", 0.0453, 0.4776, 0.9237], ["N", "8f", 0.066, 0.6214, 0.9834], ["N", "8f", 0.0754, 0.3359, 0.2224], ["N", "8f", 0.1443, -0.0735, 0.6656], ["N", "8f", 0.1676, 0.2026, 0.2415], ["H", "8f", 0.0613, -0.0711, 0.5998], ["H", "8f", 0.128, 0.4914, 0.3349], ["H", "8f", 0.1489, 0.2931, 0.5709], ["H", "8f", 0.158, 0.0117, 0.9398], ["H", "8f", 0.2054, 0.2934, 0.6542], ["H", "8f", 0.2209, 0.3252, 0.8446]], "relaxed_in": "r²SCAN+rVV10", "starting_structure": "a measured one from the Crystallography Open Database"}, "ground_state": {"method": "r²SCAN+rVV10", "program": "dft", "energy_above_hull_meV_per_atom": 306, "band_gap_eV": 1.21, "magnetic_order": "antiferromagnetic"}, "notes_on_the_results": {"notes": ["The remaining notes are on the crystal's structure and ground state.", "The crystal's relaxation moved far from the starting structure.", "Its cell's b ends 10% shorter than in the measured structure from which it began. The calculation leaves out thermal and zero-point expansion."]}, "run_times": {"this_property": ["HSE06 single point with band energies (148 atoms, 4 k-points, bands at 3 k-points, spin-polarised): 2.8 min on 32 vCPUs (AMD EPYC)."]}}